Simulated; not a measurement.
{"formula": "Hg3AsS4Cl", "space_group": "P6_3mc", "property": "relaxed structure and ground state", "method": {"name": "LAK", "program": "VASP 6.6.1", "in_general": "The crystal is relaxed with density functional theory in VASP, a plane-wave PAW code, using LAK, a meta-GGA functional, with spin. DFT starts from a learned potential's guess (PET-MAD or PET-OMat) where that lies near the starting structure, and from the starting structure too where the guess goes far. A few collinear magnetic orders are tried wherever a moment survives, and the relaxation keeps the starting symmetry unless such an order lowers it. All this is at 0 K, for perfectly ordered crystals, without zero-point energy, spin–orbit coupling, a Hubbard U or long-range dispersion forces. VASP gives the energies, forces and stresses, and our own optimiser moves the atoms and the cell, with the stress corrected for the finite cutoff."}, "values": {"volume_Å3_per_atom": 26.35, "density_g_per_cm3": 5.88, "formation_energy_eV_per_atom": -0.239, "band_gap_eV": 1.7, "least_direct_gap_eV": 2.05, "magnetic_order": "none"}, "structure": {"cell": {"a": 7.657, "c": 9.343}, "sites": [["Hg", "6c", 0.4961, 0.5039, 0], ["As", "2a", 0, 0, 0.0175], ["S", "2b", "1/3", "2/3", 0.1346], ["S", "6c", 0.1472, 0.8528, 0.3884], ["Cl", "2b", "1/3", "2/3", 0.7153]], "relaxed_in": "LAK", "starting_structure": "a measured one from the Crystallography Open Database", "before_relaxation": {"space_group": "P6_3mc", "cell": {"a": 7.431, "c": 9.003}, "sites": [["Hg", "6c", 0.4959, 0.5041, 0], ["As", "2a", 0, 0, 0.0227], ["S", "2b", "1/3", "2/3", 0.1387], ["S", "6c", 0.1486, 0.8514, 0.3859], ["Cl", "2b", "1/3", "2/3", 0.7193]]}}, "measured": ["Measured at an unlisted temperature: a = 7.431 Å and c = 9.003 Å (Inorganic Chemistry, 2000; COD 4321633). The relaxed volume is 10.2% larger. In the measured cell, the relaxed fractional coordinates put every atom within 0.05 Å of its measured place."], "notes_on_the_results": {"notes": ["Relaxed Hg₃AsS₄Cl: space group P6_3mc, 18 atoms in the primitive cell, 26.35 Å³ per atom, 5.88 g/cm³", "Neighbours: Hg has 3 S (1 at 2.50 and 2 at 2.59 Å) and 2 Cl at 3.03 and 3.43 Å. As has 3 S at 2.29 Å [AsS₃ trigonal pyramid]. S1 has 3 Hg at 2.50 Å. S2 has 1 As at 2.29 Å and 2 Hg at 2.59 Å. Cl has 6 Hg (3 at 3.03 and 3 at 3.43 Å). The shortest Hg–Hg distance is 3.74 Å and Hg–As 3.83 Å.", "The strongest bonds, judged by their lengths, form a three-dimensional network, which would be layers without the Hg–Cl bonds of 3.43 Å or more.", "Formation energy: −0.239 eV per atom, from fcc Hg (space group Fm-3m, not its usual form), grey As (space group R-3m), orthorhombic S₈ (space group Fddd) and Cl₂ molecules.", "Magnetism: no moments survive from a start with parallel spins.", "Band gap (LAK): 1.70 eV, indirect, from K to a point near k = (0, 0, 0.13). The least direct gap is 2.05 eV, at Γ. Here k is in the reciprocal axes of the conventional cell."]}, "run_times": {"this_calculation": ["The learned potential PET-MAD, first guess at the structure, which DFT may not use (18 atoms): 10 s on 4 vCPUs (AMD EPYC).", "VASP, LAK single point (18 atoms, 18 k-points, spin-polarised, light settings): 8.0 min on 4 vCPUs (AMD EPYC).", "The learned potential PET-OMat, finite-difference Hessian to precondition DFT's relaxation, 2 runs (18 atoms): 14 s each on 4 vCPUs (AMD EPYC).", "VASP, LAK relaxation, 2 runs (18 atoms): 7.8 min (4×4×4 k-mesh, 3 steps) and 8.9 min (18 k-points, 5 steps) on 16 vCPUs (AMD EPYC).", "VASP, LAK single point with band energies (18 atoms, 3×3×3 k-mesh, bands at 46 k-points): 8.2 min on 16 vCPUs (AMD EPYC).", "Together these used 7.2 vCPU-hours."]}}